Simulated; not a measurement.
{"formula": "Na2CuNbS4", "space_group": "P-42m", "property": "orbital make-up of the electronic states", "method": {"name": "r²SCAN+rVV10, with Löwdin's projections of the states", "program": "our DFT code", "known_error": "In our tests on 61 crystals, our DFT code and VASP agreed within 0.05 eV on a centre and 1 point on a share nine times in ten, but another choice of orbitals often changes a share by 10 to 60% of itself, and typically moves a centre by 0.1 eV, or by 0.3 for an early metal's d and 0.7 for a metal's p."}, "notes": ["Our DFT code projects the states on free atoms' orbitals, made orthogonal by Löwdin's method, and our own script averages over energy, so counts and shares are approximate.", "A shell's centre is the mean energy of the middle 80% of its filled states, over all its element's atoms, and its marks are the means around their 10% and 90% points. Its count includes its share of the bonds, so a formally empty shell has one too.", "Energies are from the valence-band top, and states are counted down to −12 eV, or −17 for Nb 4d and S 3p. A shell may have gaps between its marks, so its centre is a mean and needn't be a level. Weight in a distant band can pull a mark far out, and the centre too.", "The shares of the highest filled and the lowest empty state are means over any states that are degenerate with them. Those within 0.3 eV can differ, since a flatter band nearby can outweigh that state.", "The rest of the states lies in shells that aren't named, such as most elements' outer s, or in no orbital, as between the atoms. Most metals' empty p shells aren't projected on, so their neighbours' counts and shares take in part of that weight.", "The remaining notes are on the crystal's structure and ground state.", "r²SCAN+rVV10 puts Cu's and Ag's filled d levels too high, so such a compound's gap is typically 0.6 to 1.1 eV too narrow, and can close."], "values": {"filled_shells": {"Cu 3d": {"electrons_per_atom": 9.6, "centre_eV": -1.67, "lower_mark_eV": -3.3, "upper_mark_eV": -0.3}, "Nb 4d": {"electrons_per_atom": 4.0, "centre_eV": null, "lower_mark_eV": null, "upper_mark_eV": -1.1}, "S 3p": {"electrons_per_atom": 4.8, "centre_eV": -2.31, "lower_mark_eV": -3.6, "upper_mark_eV": -0.4}}, "shares_within_0.3_eV_of_the_valence_band_top_percent": {"S 3p": 57, "Cu 3d": 39, "Nb 4d": 2, "the rest": 2}, "shares_within_0.3_eV_of_the_conduction_band_bottom_percent": {"Nb 4d": 59, "S 3p": 26, "Cu 3d": 1, "the rest": 14}, "shares_of_the_highest_filled_state_percent": {"S 3p": 64, "Cu 3d": 33, "Nb 4d": 1, "the rest": 1}, "shares_of_the_lowest_empty_state_percent": {"Nb 4d": 63, "S 3p": 21, "Cu 3d": 1, "the rest": 16}}, "structure": {"cell": {"a": 6.809, "c": 5.504}, "sites": [["Na", "2e", 0.5, 0, 0], ["Cu", "1b", 0.5, 0.5, 0.5], ["Nb", "1d", 0.5, 0.5, 0], ["S", "4n", 0.3078, 0.3078, 0.2472]], "relaxed_in": "r²SCAN+rVV10", "starting_structure": "a calculated one from the Open Quantum Materials Database"}, "ground_state": {"method": "r²SCAN+rVV10", "program": "our DFT code", "energy_above_hull_meV_per_atom": 76, "magnetic_order": "none"}, "notes_on_the_results": {"notes": ["Part of Nb 4d lies far down, among the s bands, which pull its lower mark down to −8.5 eV, and can pull its centre too, which comes out at −3.01 eV, so neither is given as a value."]}, "run_times": {"this_property": ["Our DFT code, r²SCAN+rVV10 single point with density of states (8 atoms, 80 k-points, 640-point k-mesh for the density of states): 25 s on 16 vCPUs (Intel Xeon)."]}}